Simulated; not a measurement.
{"formula": "CuAt2O6", "space_group": "P2_1", "property": "relaxed structure and formation energy", "method": {"name": "r²SCAN+U (U = 3 eV on Cu)", "program": "our DFT code", "known_error": "On oxides, oxysalts and halides of mono- and divalent Cu in our tests, each left out of the fit of its elements' energies, it missed measured formation enthalpies by 0.02 eV per atom on average."}, "notes": ["A learned potential took the relaxation's first steps, and DFT finished it. No distortion of lower symmetry was looked for, except any that an order of spins or orbitals brings, so the crystal may be unstable against one.", "The values with spin–orbit coupling rest on a further run, with no atom moved and the spins started along c. All the others leave it out. In our tests on six compounds, our DFT code and VASP differed by 0.01 eV per atom on average in the coupling's effect on the formation energy.", "The hull is built from a list of measured and predicted phases of these elements, in the same method. Most of those were relaxed by a learned potential and then loosely by DFT, which in a few left the potential's cell as it was.", "The energies of the metals with a U, and of O₂, F₂ and Cl₂, each have a shift that is fitted to measured formation enthalpies.", "A label such as At1 counts that element's sites, in the structure's order.", "Nearly all the compounds of At from which the hull is built are copies of like elements' compounds, so a missing competing phase is likelier than usual.", "Spin–orbit coupling, left out unless a result names it, is strong in At. In our r²SCAN tests it raised four astatides' formation energies by 0.2 eV per At atom, lowered KAtF₄'s by as much, and narrowed the astatides' gaps by up to 0.9 eV.", "Astatine has no stable isotope, so this crystal is radioactive.", "Its gap is called direct or indirect in the zone of the magnetic cell, which is twice as large as the crystal's primitive cell and folds its bands.", "In our tests on ten oxides and oxychlorides of divalent Cu, the gap in r²SCAN with a U missed measured ones by 0.4 eV on average, and was from 1.0 too narrow to 0.4 too wide.", "With spin–orbit coupling a gap in r²SCAN+U is usually too narrow, so it needn't be nearer the real one than the gap without.", "r²SCAN+U can choose the wrong magnetic order, or give one to a crystal that really has none."], "caution": "Some of these results are doubtful; see the notes after them.", "structure": {"cell": {"a": 5.548, "b": 4.932, "c": 9.233, "beta": 95.85}, "sites": [["Cu", "2a", 0.2177, 0, 0.245], ["At", "2a", 0.26, 0.0282, 0.8986], ["At", "2a", 0.2629, 0.5472, 0.5675], ["O", "2a", 0.0027, 0.7915, 0.6149], ["O", "2a", 0.1026, 0.3121, 0.7609], ["O", "2a", 0.1209, 0.1904, 0.0651], ["O", "2a", 0.3636, 0.8025, 0.4151], ["O", "2a", 0.4375, 0.7332, 0.0784], ["O", "2a", 0.5131, 0.2302, 0.2815]], "relaxed_in": "r²SCAN+U (U = 3 eV on Cu)", "before_relaxation": {"source": "a guess, made by putting other elements into another crystal's structure, with its cell estimated from like compounds, by learned potentials and a fit to DFT's volumes", "space_group": "P2_1", "cell": {"a": 5.542, "b": 5.064, "c": 9.11, "beta": 97.93}, "sites": [["Cu", "2a", 0.2151, 0, 0.247], ["At", "2a", 0.2579, 0.0352, 0.8972], ["At", "2a", 0.2593, 0.5552, 0.5655], ["O", "2a", 0.0195, 0.8114, 0.6242], ["O", "2a", 0.0849, 0.3284, 0.7553], ["O", "2a", 0.1141, 0.1797, 0.0709], ["O", "2a", 0.3631, 0.8166, 0.4127], ["O", "2a", 0.4348, 0.7438, 0.0792], ["O", "2a", 0.49, 0.2148, 0.2775]]}}, "values": {"formation_energy_eV_per_atom": -0.532, "energy_above_hull_meV_per_atom": 0, "band_gap_eV": 2.01, "gap_is_direct": false, "least_direct_gap_eV": 2.02, "density_g_per_cm3": 7.66, "volume_Å3_per_atom": 13.96, "magnetic_order": "antiferromagnetic", "kind_of_order_is_decided_in_this_method": true, "net_moment_μB_per_formula_unit": 0.0, "formation_energy_with_spin_orbit_eV_per_atom": -0.412, "band_gap_with_spin_orbit_eV": 1.64, "dimensions_of_bonding": 3, "is_polar": true, "nearest_neighbours_Å": {"Cu–O": 1.94, "At–O": 1.95}, "neighbours": {"Cu": "6 O (4 at 1.94 to 2.00 and 2 at 2.36 to 2.44 Å) [CuO₆ octahedron, uneven bonds, angles 78 to 103°]", "At1": "4 O (3 at 1.95 to 2.03 and 1 at 2.35 Å)", "At2": "6 O (3 at 1.96 to 2.01 and 3 at 2.38 to 2.47 Å)", "O1 and O5": "2 At (1 at 1.95 to 1.96 and 1 at 2.35 to 2.47 Å) and 1 Cu at 2.36 to 2.44 Å", "O2 and O4": "1 Cu at 1.95 to 2.00 Å and 2 At (1 at 2.01 to 2.03 and 1 at 2.38 to 2.39 Å)", "O3 and O6": "1 Cu at 1.94 to 1.99 Å and 1 At at 1.96 to 1.99 Å (Cu–O–At 108 to 112°)"}, "lowest_mixture_of_other_formulas": [{"formula": "At2O5", "space_group": "P2_1/c", "share_of_atoms": 0.778, "formation_energy_eV_per_atom": -0.435, "structure_is_by_analogy": true}, {"formula": "CuO", "space_group": "C2/c", "share_of_atoms": 0.222, "formation_energy_eV_per_atom": -0.813, "structure_is_from": "the Materials Project"}], "energy_above_that_mixture_meV_per_atom": -13}, "notes_on_the_results": {"notes": ["Through its 6 O, Cu shares edges with 3 At, and corners with 4 At. Through its 4 O, At1 shares an edge with 1 Cu, and corners with 2 Cu and 3 At (At–O–At 130 to 134°). Through its 6 O, At2 shares edges with 2 Cu, and corners with 2 Cu and 5 At (At–O–At 124 to 130°).", "The formation energy is relative to Cu's fitted energy, solid At₂ (a calculated form, as the solid has never been made) and O₂'s fitted energy.", "Another structure of this formula, one built by analogy with a form of CuI₂O₆, in space group P2_1/m, lies 1 meV per atom above the crystal, which counts as a tie, and has nearly the same volume.", "The relaxed crystal is itself among the listed phases, one built by analogy with a form of CuI₂O₆.", "Occupations of the d shells' natural orbitals, out of 1 for each spin, with U = 3 eV on Cu: Cu, majority 1.00 × 2, 0.99 × 2, 0.98 and minority 1.00 × 2, 0.99, 0.98, 0.31.", "The electrons with a U may settle in several states, and this is the lowest that a search found in this cell.", "Its band edges weren't searched for again with spin–orbit coupling, so its gap with that may be too wide."]}, "run_times": {"relaxation_and_ground_state": ["The learned potential PET-MAD, first guess at the structure, which DFT may not use (18 atoms): 13 s on 4 vCPUs (AMD EPYC).", "Our DFT code, r²SCAN+U single point, 10 runs: from 37 s (18 atoms, 36 k-points, light settings) to 2.7 min (36 atoms, 12 k-points, spin-polarised, light settings) on 4 vCPUs (Intel Xeon), summing to 16 min.", "Our DFT code, r²SCAN+U single point, 12 runs (spin-polarised): from 18 s (18 atoms, 36 k-points, light settings) to 4.2 min (36 atoms, 84 k-points) on 16 vCPUs, summing to 16 min.", "Our DFT code, r²SCAN+U search for the lowest filling of the orbitals, 2 runs (spin-polarised, light settings): 1.8 min (18 atoms, 12 k-points) and 1.9 min (36 atoms, 9 k-points) on 4 vCPUs (Intel Xeon).", "Our DFT code, r²SCAN+U relaxation (18 atoms, 36 k-points, spin-polarised, 27 steps): 11 min on 16 vCPUs (Intel Xeon).", "Our DFT code, r²SCAN+U single point with band energies, 4 runs (36 atoms, spin-polarised): from 49 s (12 k-points, bands at 15 k-points) to 6.0 min (84 k-points, bands at 21 k-points) on 16 vCPUs, summing to 14 min.", "Our DFT code, r²SCAN+U+SOC single point with band energies (36 atoms, 12 k-points, bands at 15 k-points): 5.6 min on 16 vCPUs (AMD EPYC).", "Together these used 14 vCPU-hours."]}}